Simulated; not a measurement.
{"formula": "CsPbI3", "space_group": "Pnma", "property": "relaxed structure and ground state", "method": {"name": "BEEF-vdW", "program": "VASP 6.6.1", "in_general": "The crystal is relaxed with density functional theory in VASP, a plane-wave PAW code, using BEEF-vdW, a nonlocal van der Waals functional that was trained on molecules, solids and surfaces, with spin. DFT starts from a learned potential's guess (PET-MAD or PET-OMat) where that lies near the starting structure, and from the starting structure too where the guess goes far. A few collinear magnetic orders are tried wherever a moment survives, and the relaxation keeps the starting symmetry unless such an order lowers it. All this is at 0 K, for perfectly ordered crystals, without zero-point energy, spin–orbit coupling or a Hubbard U. VASP gives the energies, forces and stresses, and our own optimiser moves the atoms and the cell, with the stress corrected for the finite cutoff.", "caveats": ["Spin–orbit coupling, which is left out, may narrow this gap. In our tests on 186 insulators with lead, pooled over methods from PBE and r²SCAN to hybrids and G₀W₀, it took 0.3 eV off the gap in the median, and up to 1.4.", "Two forms have this group. This is the black perovskite, and the yellow form is calculated apart."]}, "structure": {"cell": {"a": 9.234, "b": 12.803, "c": 8.752}, "sites": [["Cs", "4c", 0.0756, 0.25, 0.4736], ["Pb", "4a", 0, 0, 0], ["I", "4c", 0.4924, 0.25, 0.5823], ["I", "8d", 0.1976, 0.5405, 0.6922]], "relaxed_in": "BEEF-vdW", "starting_structure": "a measured one from the Crystallography Open Database", "before_relaxation": {"space_group": "Pnma", "cell": {"a": 8.864, "b": 12.484, "c": 8.578}, "sites": [["Cs", "4c", 0.0616, 0.25, 0.4799], ["Pb", "4a", 0, 0, 0], ["I", "4c", 0.497, 0.25, 0.5646], ["I", "8d", 0.1987, 0.5327, 0.6955]]}}, "values": {"volume_Å3_per_atom": 51.74, "density_g_per_cm3": 4.63, "formation_energy_eV_per_atom": -1.083, "band_gap_eV": 1.99, "least_direct_gap_eV": 1.99, "magnetic_order": "none"}, "measured": ["Measured at 295 K: a = 8.864 Å, b = 12.484 Å and c = 8.578 Å (Straus et al., Journal of the American Chemical Society, 2019; COD 4127359). The relaxed volume is 9.0% larger. In the measured cell, the relaxed fractional coordinates put every atom within 0.16 Å of its measured place."], "notes_on_the_results": {"notes": ["Relaxed CsPbI₃: space group Pnma, 20 atoms in the primitive cell, 51.74 Å³ per atom, 4.63 g/cm³", "Neighbours: Cs has 8 I at 3.96 to 4.33 Å [1 more I at 4.93 Å]. Pb has 6 I (2 at 3.28 and 4 at 3.30 Å) [PbI₆ octahedron]. I1 has 2 Pb at 3.28 Å (155° apart) and 2 Cs at 3.96 and 3.97 Å. I2 has 2 Pb at 3.30 Å (149° apart) and 3 Cs (1 at 3.96, 1 at 4.20 and 1 at 4.33 Å).", "DFT ends in this structure both from the starting structure and from a learned potential's guess.", "Formation energy: −1.083 eV per atom, from bcc Cs (space group Im-3m), fcc Pb (space group Fm-3m) and solid I₂ (space group Cmce).", "Magnetism: no moments survive from a start with parallel spins.", "Band gap (BEEF-vdW): 1.99 eV, direct, at Γ. Spin–orbit coupling, which is left out, may narrow this gap. In our tests on 186 insulators with lead, pooled over methods from PBE and r²SCAN to hybrids and G₀W₀, it took 0.3 eV off the gap in the median, and up to 1.4."]}, "run_times": {"this_calculation": ["VASP, BEEF-vdW single point, 2 runs (20 atoms, 8 k-points, spin-polarised, light settings): 2.7 to 4.1 min each on 32 vCPUs (AMD EPYC).", "The learned potential PET-OMat, finite-difference Hessian to precondition DFT's relaxation, 3 runs (20 atoms): 7 to 8 s each on 4 vCPUs (Intel Xeon), summing to 23 s.", "VASP, BEEF-vdW relaxation, 3 runs (20 atoms): from 6.5 min (4 k-points, 5 steps) to 8.6 min (24 k-points, 3 steps) on 32 vCPUs (AMD EPYC), summing to 23 min.", "VASP, BEEF-vdW single point with band energies (20 atoms, 12 k-points, bands at 51 k-points): 8.4 min on 32 vCPUs (AMD EPYC).", "Together these used 20 vCPU-hours."]}}